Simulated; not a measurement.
{"formula": "BaZnOSe", "space_group": "P6_3mc", "property": "relaxed structure and formation energy", "method": {"name": "r²SCAN", "program": "dft", "known_error": "On compounds other than oxides and halides in our tests, it missed measured formation enthalpies by 0.06 eV per atom and volumes by 1.6% on average. Its competing phases and elements may have used any of our builds. Put on one zero, their energies agreed within 0.13 meV per atom in nine of ten, but about one magnetic run in fifty ended in another state."}, "notes": ["A learned potential took the relaxation's first steps, and DFT finished it. No distortion of lower symmetry was looked for, except any that an order of spins or orbitals brings, so the crystal may be unstable against one.", "The hull is built from a list of measured and predicted phases of these elements, in the same method. Most of those were relaxed by a learned potential and then loosely by DFT, which in a few left the potential's cell as it was.", "The formation energy is relative to bcc Ba, hcp Zn, O₂ molecules and trigonal Se.", "Our list of phases has no other structure of this formula, so none was compared.", "The gap in r²SCAN is typically 20 to 30% too narrow, by our tests."], "structure": {"cell": {"a": 4.165, "c": 12.258}, "sites": [["Ba", "2b", "1/3", "2/3", 0], ["Zn", "2a", 0, 0, 0.2201], ["O", "2a", 0, 0, 0.0662], ["Se", "2b", "1/3", "2/3", 0.2908]], "relaxed_in": "r²SCAN", "before_relaxation": {"source": "a calculated one, made by putting other elements into a structure from the Materials Project or the Crystallography Open Database and relaxing it with the learned potential PET-OMat", "space_group": "P6_3mc", "cell": {"a": 4.22, "c": 12.421}, "sites": [["Ba", "2b", "1/3", "2/3", 0], ["Zn", "2a", 0, 0, 0.22], ["O", "2a", 0, 0, 0.0658], ["Se", "2b", "1/3", "2/3", 0.291]]}}, "values": {"formation_energy_eV_per_atom": -1.974, "energy_above_hull_meV_per_atom": 38, "cohesive_energy_eV_per_atom": 4.19, "band_gap_eV": 2.52, "gap_is_direct": true, "least_direct_gap_eV": 2.52, "density_g_per_cm3": 5.37, "volume_Å3_per_atom": 23.02, "magnetic_order": "none", "dimensions_of_bonding": 3, "is_polar": true, "nearest_neighbours_Å": {"Zn–O": 1.89, "Ba–O": 2.54, "Zn–Se": 2.56}, "neighbours": {"Ba": "3 O at 2.54 Å and 4 Se (3 at 3.52 and 1 at 3.57 Å)", "Zn": "1 O at 1.89 Å and 3 Se at 2.56 Å [ZnOSe₃ tetrahedron]", "O": "1 Zn at 1.89 Å and 3 Ba at 2.54 Å", "Se": "3 Zn at 2.56 Å and 4 Ba (3 at 3.52 and 1 at 3.57 Å)"}, "shortest_distances_of_other_pairs_Å": {"Ba–Zn": 3.61}, "lowest_mixture_of_other_formulas": [{"formula": "BaSe", "space_group": "Fm-3m", "share_of_atoms": 0.5, "formation_energy_eV_per_atom": -2.389, "structure_is_from": "the Materials Project"}, {"formula": "ZnO", "space_group": "P6_3mc", "share_of_atoms": 0.5, "formation_energy_eV_per_atom": -1.636, "structure_is_from": "the Materials Project"}], "energy_above_that_mixture_meV_per_atom": 38}, "notes_on_the_results": {"notes": ["Through its 3 O and 4 Se, Ba shares edges with 6 Ba and 6 Zn, and corners with 6 Ba and 3 Zn. Through its 1 O and 3 Se, Zn shares edges with 6 Ba, and corners with 3 Ba and 6 Zn (Zn–Se–Zn 109°).", "The relaxed crystal is itself among the listed phases, one from OQMD.", "No moments survive from a start with parallel spins.", "The band gap is direct, at Γ."]}, "run_times": {"relaxation_and_ground_state": ["r²SCAN single point, 2 runs (8 atoms): 7 s (243 k-points) and 9 s (72 k-points, spin-polarised) on 4 vCPUs (AMD EPYC).", "r²SCAN relaxation (8 atoms, 72 k-points, 5 steps): 15 s on 4 vCPUs (Intel Xeon 6975P-C).", "r²SCAN single point with band energies, 2 runs (8 atoms, 72 k-points): 9 s (bands at 3 k-points) and 26 s (bands at 48 k-points) on 4 vCPUs (Intel Xeon).", "Together these used 4.4 vCPU-minutes."]}}